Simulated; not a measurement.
{"formula": "GaTaO4", "space_group": "P2/c", "property": "point defect", "of": {"defect": "N on O's site", "site": ["O", "4g", 0.2718, 0.386, 0.4194]}, "method": {"name": "r²SCAN supercell at one k-point, searched from several starting structures in PBEsol, relaxed in VASP, given its energies by single points in our DFT code, corrected for its size, and set against HSE06's band edges, with VASP's changes of energy in a larger supercell of 192 atoms", "program": "VASP 6.6.1 for the supercells' structures, with our DFT code for their energies, our DFT code for the band edges and the permittivity, and pydefect 0.10.1 for the correction", "known_error": "Twenty-four acceptors' levels were 0.26 eV from measured ones on average, and mostly too deep; formation energies were 0.5 eV off for Schottky and Frenkel pairs, nearly all in halides, and a like calculation of neutral oxygen vacancies was 0.8 eV off; those tests had no larger supercell, with which 21 acceptors' error fell from 0.22 to 0.16 eV. All those tests but the oxygen vacancies' had VASP's energies for the supercells, and not our DFT code's. The cells weren't relaxed again in our DFT code, which would usually change the energies only slightly. A capture's relaxation and emission peak are more sensitive to that."}, "notes": ["The remaining notes are on the crystal's structure and ground state.", "In a wide-gap oxide of Ti, V, Nb, Ta, Mo or W, the gap in r²SCAN is typically 0 to 15% below the measured edge of absorption, by our tests."], "caution": "Some of these results are doubtful; see the notes after them.", "structure": {"cell": {"a": 4.595, "b": 5.574, "c": 4.966, "beta": 90.53}, "sites": [["Ga", "2e", 0, 0.1617, 0.25], ["Ta", "2f", 0.5, 0.6797, 0.25], ["O", "4g", 0.229, 0.1139, 0.9206], ["O", "4g", 0.2718, 0.386, 0.4194]], "relaxed_in": "r²SCAN", "starting_structure": "a calculated one from the Materials Cloud three-dimensional crystals database, as copied in the data set Massive Atomic Diversity"}, "values": {"host_band_gap_eV": 5.14, "stable_charges": null, "transition_levels": [{"charges": "+3/+2", "above_valence_band_eV": 1.29, "below_conduction_band_eV": 3.85}, {"charges": "+2/+1", "above_valence_band_eV": null, "below_conduction_band_eV": null}, {"charges": "+1/0", "above_valence_band_eV": null, "below_conduction_band_eV": null}, {"charges": "0/-1", "above_valence_band_eV": 2.29, "below_conduction_band_eV": 2.85}], "formation_energy_with_fermi_level_at_valence_band_top_eV": {"+3": -2.12, "+2": -0.83, "+1": null, "0": 2.55, "-1": 4.85}, "formation_energy_with_fermi_level_in_mid_gap_eV": 2.28, "growth_for_these_energies": {"favours_the_defect": "most", "chemical_potentials_from_elements_at_0_K_eV": {"N": -1.03, "O": -3.35}, "in_equilibrium_with": ["N₂ gas at 1000 K and 1 bar", "solid Ta₂O₅ (structure by analogy)", "solid GaN from the Materials Project"]}, "unpaired_electrons": {"+3": 2, "+2": 1, "+1": 0, "0": 1, "-1": 0}, "capture_of_a_carrier": {"charge_before": 0, "captures": "electron", "zero_phonon_line_eV": 2.85, "relaxation_energy_eV": 1.31, "mean_phonon_energy_meV": 58, "huang_rhys_factor": 22.5, "classical_barrier_to_nonradiative_capture_eV": 0.46, "emission_peak_if_radiative_eV": 1.54, "emission_width_at_300_K_eV": 0.72}}, "ground_state": {"method": "r²SCAN", "program": "our DFT code", "energy_above_hull_meV_per_atom": 0, "magnetic_order": "none"}, "notes_on_the_results": {"notes": ["Charges from +3 to −1 were calculated, in a supercell of 96 atoms whose images lie 10.7 Å apart. There, at one mean-value k-point, away from Γ, VASP relaxed 85 defect structures with PBEsol, and then, with r²SCAN, the best at each charge that the defect held. A relaxation stops, often at its first step in the second functional, once it is predicted to gain under 4 meV more in the first or 8 meV in the second, and that gain is counted. One that runs out of steps may have up to 50 meV left. The size correction (after Kumagai and Oba) uses a static permittivity of 19 to 26 by axis. Each of two sites of O had its own search through the charges. The numbers here are for the site O2, on which the defect costs least in r²SCAN, to within 0.05 eV, at a charge of 0.", "Aligned by the mean electrostatic potential, HSE06's valence-band top lies 0.75 eV below r²SCAN's, and its conduction-band bottom 0.32 eV above r²SCAN's, whose gap is 4.07 eV with the supercell's settings. These values leave out spin–orbit coupling, which hardly changes the ground state's gap. Unless it is said below, a deep level stays put while those edges move, so its depth changes by that edge's shift.", "The formation energies and levels are from single points in our DFT code with r²SCAN, at the same k-point, on the structures that VASP relaxed: the perfect cell's and the defect's at charges of +3, +2, +1, 0 and −1. The elements' energies are our DFT code's too, as the chemical potentials are. The structures, the spins, the orbitals that decide which states count, the changes in the larger supercell and the relaxation that follows a capture are VASP's. So are r²SCAN's own gap and band edges above, and the energy by which the perfect crystal traps a carrier, which therefore compares only roughly with the energies here. Any other structure's energy is VASP's, plus the two codes' difference at the nearest of those charges.", "With r²SCAN, VASP also relaxed the states that are stable or nearly so in a larger supercell, of 192 atoms whose images lie 13.5 Å apart, and corrected them likewise. That changed their energies by +0.14 eV at +3, +0.06 eV at +2, −0.02 eV at +1, −0.01 eV at 0 and +0.01 eV at −1. The results include those changes, while the structures, the relaxation that follows a capture and any other state's energy are the first cell's. Counting from the valence-band top, the first cell alone gave (+3/+2) at 1.36 eV; (+2/0) at 1.73 eV; (0/−1) at 2.28 eV. Not all of that is settled.", "At a charge of −1, it has 1 Ga at 1.92 Å and 2 Ta at 1.92 to 2.02 Å, where O had 1 Ga at 1.95 Å and 2 Ta at 1.97 to 2.12 Å. At a charge of 0, with one unpaired electron and 72% of the atoms' spin on one N, it has 1 Ga at 1.95 Å and 2 Ta at 2.07 to 2.15 Å, where O had 1 Ga at 1.95 Å and 2 Ta at 1.97 to 2.12 Å. At a charge of +2, with one unpaired electron and 64% of the atoms' spin on one N, it has 1 O at 1.37 Å and 1 Ga at 2.02 Å, where O had 1 Ga at 1.95 Å and 2 Ta at 1.97 to 2.12 Å (of which 2 Ta are now 2.39 to 2.62 Å away), and lies 0.8 Å off the site, and one O atom has moved 0.8 Å towards the defect's site. At a charge of +3, with two unpaired electrons and 60% of the atoms' spin on one N, it has 1 O at 1.28 Å, where O had 1 Ga at 1.95 Å and 2 Ta at 1.97 to 2.12 Å (of which 1 Ga is now 2.23 Å away and 2 Ta are now 2.58 to 2.70 Å away), and lies 0.9 Å off the site, and one O atom has moved 0.7 Å towards the defect's site.", "At a charge of 0 the defect can capture an electron from the conduction-band bottom, which frees 2.85 eV. The atoms then move, by 2.7 amu^½ Å in mass-weighted distance, and give 1.31 eV to phonons, so the emission peaks at 1.54 eV. Of that relaxation, 0.34 eV is the correction for the cell's size, mostly for the ions' polarisation beyond it. The motion and its forces are only those within the cell. By the forces that set off that motion, the phonons' mean energy is 58 meV, and so the Huang–Rhys factor is 23. That makes the band 0.65 eV wide at half its height in the cold, and 0.72 eV at 300 K. The two states' parabolas cross 0.46 eV up, which is the classical barrier to capture without light. Any error in HSE06's gap passes into these energies. Stiff modes rule the phonons' mean energy, so the Huang–Rhys factor is a lower bound. The electron is taken from its band's edge, though by this method it first traps itself in this crystal, by 0.27 eV, which would lower the zero-phonon line by as much. In our tests in GaN, this method's emission peaks were 0.15 to 0.9 eV too low.", "The levels on the other site are only for information, and are from r²SCAN's energies in the first supercell, counted from HSE06's valence-band top. On O1 it costs 0.13 eV more in mid-gap, and has (+3/+2) at 1.61 eV; (+2/0) at 1.67 eV; (0/−1) at 2.30 eV.", "The closed shell at a charge of +1 came out unstable beside a stable open one, from whose structure it wasn't started. So a lower form or spin of it may have been missed, and its energy and levels aren't settled.", "These numbers aren't settled, and are only for information. The charges that came out stable are +3, +2, 0 and −1. With the Fermi level at the valence-band top, the formation energy came out at 1.17 eV at a charge of +1. Counted from the valence-band top, the runs put the level (+2/0) at 1.69 eV.", "N₂ and O₂ are taken as no richer than at 1000 K and 1 bar, and all else is at 0 K. With the Fermi level less than 0.71 eV above the valence-band top, or less than 0.30 eV below the conduction-band bottom, its energy is below zero, so it would form until it had pushed the Fermi level back.", "Its structure at a charge of +1 isn't described here, and may differ by bonds that are broken or made. No charge more positive than +3 was calculated, though it may reach one, so a level may be missing, and the formation energy too high. Each charge's spin was chosen at a k-point that splits degenerate levels, and in PBEsol unless another came close there, so a higher one may be the true one. Only the nearest neighbours are listed, so longer bonds may be left out. An element's sites are numbered in the order in which the structure lists them. In such a compound of Ta, HSE06's gap may be too wide as well as too narrow, and the levels' depths err with it. The edges' error also passes into the formation energies of charged states, and of those with a shallow or localised carrier."]}, "run_times": {"this_property": ["Our DFT code, r²SCAN single point (12 atoms, 72 k-points): 7 s on 4 vCPUs (Intel Xeon 6975P-C).", "Our DFT code, HSE06 single point with band energies (12 atoms, 48 k-points, bands at 11 k-points): 92 s on 16 vCPUs (AMD EPYC).", "Our DFT code, r²SCAN single point with band energies (12 atoms, 160 k-points, bands at 4 k-points): 10 s on 4 vCPUs (AMD EPYC).", "Our DFT code, r²SCAN DFPT Γ-point phonons, permittivity and Born charges with their ground state (12 atoms, 72 k-points, further k-points of its own for the field's response): 22 s on 16 vCPUs (AMD EPYC).", "pydefect, finite-size charge corrections, 94 runs: 2 to 4 s each on 4 vCPUs, summing to 3.6 min.", "Our DFT code, r²SCAN single point, 6 runs (96 atoms, 1 k-point): from 27 s (charged cell) to 64 s (spin-polarised) on 4 vCPUs (Intel Xeon), summing to 4.5 min.", "Its runs, timed or not, include those on the perfect crystal, and any on an element, but not those behind its hull of competing phases."]}}